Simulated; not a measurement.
{"formula": "TmTe", "space_group": "Fm-3m", "property": "a calculation that gave no result", "of": "the gap and the moments in a hybrid functional", "method": {"name": "a hybrid functional, starting from the crystal as relaxed in r²SCAN+U (U = 5 eV on Tm)", "program": "dft", "settings": {"hybrid": "r2SCANh"}, "in_general": "Bands and any moments are made self-consistent in the hybrid from the ground state's magnetic order, with atoms held and without spin–orbit coupling. The less a crystal screens, the more exact exchange it needs. In our tests against 125 nonmagnetic solids' measured gaps, HSE06 was mostly nearer where PBE0 gave under 5 eV, which averaged 0.5 too wide. PBE0 was nearer above. Beyond 6.5 eV both fell short. The DFT code gives the levels and the moments, and our own scripts find the band edges among them.", "caveats": ["Its ground states have the 4f electrons of Tm in the valence, without multiplets, so a moment is a spin moment alone. The real Tm²⁺ ion also has a larger orbital moment."]}, "notes": ["Its times may leave out other runs that it had begun."], "structure": {"cell": {"a": 6.372}, "sites": [["Tm", "4a", 0, 0, 0], ["Te", "4b", 0.5, 0.5, 0.5]], "relaxed_in": "r²SCAN+U (U = 5 eV on Tm)", "starting_structure": "a measured one from the Crystallography Open Database"}, "notes_on_the_results": {"notes": ["The electrons settled in a state without a gap in r²SCANh, which unscreened exchange can hold up falsely, so the result can't be trusted."]}, "run_times": {"this_calculation": ["r²SCANh single point, 2 runs (2 atoms, 5×5×5 k-mesh, spin-polarised): 14 to 15 s each on 16 vCPUs (Intel Xeon).", "PBEsol+U single point, 4 runs (2 atoms, 4×4×4 k-mesh, spin-polarised): 4 to 11 s each on 4 vCPUs (Intel Xeon), summing to 32 s.", "PBEsol+U search for the lowest filling of the orbitals (2 atoms, 4×4×4 k-mesh, spin-polarised, light settings): 5 s on 4 vCPUs (Intel Xeon).", "Together these used 10 vCPU-minutes."]}}